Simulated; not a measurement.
{"formula": "SrPd3Sn2", "space_group": "P6/mmm", "property": "relaxed structure and formation energy", "method": {"name": "r²SCAN", "program": "dft", "known_error": "On alloys and other crystals with few anions or none in our tests, it missed measured formation enthalpies by 0.05 eV per atom and volumes by 1.5% on average. Its competing phases and elements may have used one too. Put on one zero, their energies agreed within 0.13 meV per atom in nine of ten, but about one magnetic run in fifty ended in another state."}, "notes": ["A learned potential took the relaxation's first steps, and DFT finished it. No distortion of lower symmetry was looked for, except any that an order of spins or orbitals brings, so the crystal may be unstable against one.", "The values with spin–orbit coupling rest on a further run, with no atom moved. All the others leave it out.", "The hull is built from a list of measured and predicted phases of these elements, in the same method. Most of those were relaxed by a learned potential and then loosely by DFT, which in a few left the potential's cell as it was.", "In our tests the cohesive energies of 22 transition metals missed by 0.4 eV per atom on average, and a compound carries its elements' errors in proportion.", "The states at the Fermi level are averaged over about 0.1 eV.", "The formation energy is relative to fcc Sr (ferromagnetic in r²SCAN, unlike the real metal; the moments lower that metal by about 8 meV per Sr atom), fcc Pd (ferromagnetic in r²SCAN, unlike the real metal; the moments lower that metal by about 10 meV per Pd atom) and grey Sn.", "Our list of phases has no other structure of this formula, so none was compared.", "r²SCAN puts grey tin, the reference for Sn, about 0.1 eV per atom too far below white tin, the metal (against the real difference in Mehl et al., arXiv:2010.07168). So a metal's formation energy can be about 0.1 eV too high for each Sn atom, as our fit to measured intermetallics also finds, with a wide scatter. That changes its energy above the hull only where elemental Sn is a competing phase."], "values": {"formation_energy_eV_per_atom": -0.666, "energy_above_hull_meV_per_atom": 41, "cohesive_energy_eV_per_atom": 4.1, "band_gap_eV": 0.0, "states_at_fermi_level_per_eV_per_atom": 0.49, "unenhanced_sommerfeld_coefficient_mJ_per_K2_per_mol_of_atoms": 1.16, "density_g_per_cm3": 8.27, "volume_Å3_per_atom": 21.55, "magnetic_order": "none", "formation_energy_with_spin_orbit_eV_per_atom": -0.662, "band_gap_with_spin_orbit_eV": 0.0, "states_at_fermi_level_with_spin_orbit_per_eV_per_atom": 0.49, "dimensions_of_bonding": 3, "is_polar": false, "nearest_neighbours_Å": {"Pd–Sn": 2.71, "Sr–Sn": 3.46}, "neighbours": {"Sr": "6 Sn at 3.46 Å, 12 Pd at 3.65 Å and 2 Sr at 4.17 Å", "Pd": "4 Sn at 2.71 Å, 4 Pd at 2.99 Å and 4 Sr at 3.65 Å", "Sn": "6 Pd at 2.71 Å, 3 Sn at 3.46 Å and 3 Sr at 3.46 Å"}, "lowest_mixture_of_other_formulas": [{"formula": "SrPd4Sn2", "space_group": "I4/mcm", "share_of_atoms": 0.583, "formation_energy_eV_per_atom": -0.678, "structure_is_by_analogy": true}, {"formula": "SrPd2Sn2", "space_group": "P2_1/m", "share_of_atoms": 0.417, "formation_energy_eV_per_atom": -0.747, "structure_is_from": "OQMD"}], "energy_above_that_mixture_meV_per_atom": 41}, "structure": {"cell": {"a": 5.984, "c": 4.169}, "sites": [["Sr", "1a", 0, 0, 0], ["Pd", "3g", 0.5, 0, 0.5], ["Sn", "2c", "1/3", "2/3", 0]], "relaxed_in": "r²SCAN", "before_relaxation": {"source": "a calculated one from the Alexandria database", "space_group": "P6/mmm", "cell": {"a": 6.016, "c": 4.219}, "sites": [["Sr", "1a", 0, 0, 0], ["Pd", "3g", 0.5, 0, 0.5], ["Sn", "2c", "1/3", "2/3", 0]]}}, "notes_on_the_results": {"notes": ["The relaxed crystal is itself among the listed phases, one from Alexandria.", "No lower state came from starting with parallel spins."]}, "run_times": {"relaxation_and_ground_state": ["The learned potential PET-MAD, first guess at the structure, which DFT may not use (6 atoms): 9 s on 4 vCPUs (AMD EPYC).", "r²SCAN single point, 5 runs (6 atoms): from 8 s (96 k-points, spin-polarised) to 17 s (768 k-points) on 4 vCPUs (AMD EPYC), summing to 54 s.", "r²SCAN relaxation (6 atoms, 441 k-points, 5 steps): 15 s on 4 vCPUs (AMD EPYC).", "r²SCAN relaxation (6 atoms, 768 k-points, 5 steps): 8 s on 16 vCPUs (AMD EPYC).", "r²SCAN single point with band energies (6 atoms, 490 k-points, bands at 164 k-points): 13 s on 4 vCPUs (AMD EPYC).", "r²SCAN single point with density of states (6 atoms, 175 k-points, 1,400-point k-mesh for the density of states): 9 s on 4 vCPUs (AMD EPYC).", "r²SCAN+SOC single point with density of states (6 atoms, 175 k-points, 1,400-point k-mesh for the density of states): 13 s on 16 vCPUs (AMD EPYC).", "Together these used 12 vCPU-minutes."]}}